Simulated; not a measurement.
{"formula": "TlHgNbBr6", "space_group": "P-31c", "property": "relaxed structure and formation energy", "method": {"name": "r²SCAN+rVV10", "program": "our DFT code"}, "notes": ["The values with spin–orbit coupling rest on a further run, with no atom moved. All the others leave it out. In our tests on six compounds, our DFT code and VASP differed by 0.01 eV per atom on average in the coupling's effect on the formation energy.", "The hull is built from a list of measured and predicted phases of these elements, in the same method. Most of those were relaxed by a learned potential and then loosely by DFT, which in a few left the potential's cell as it was.", "In our tests the cohesive energies of 22 transition metals missed by 0.4 eV per atom on average, and a compound carries its elements' errors in proportion.", "Without spin–orbit coupling, which lowers free atoms of Tl, Pb, Bi and Po, the cohesive energy is too high.", "Our list of phases has no other structure of this formula, so none was compared."], "caution": "Some of these results are doubtful; see the notes after them.", "structure": {"cell": {"a": 7.848, "c": 11.801}, "sites": [["Tl", "2c", "1/3", "2/3", 0.25], ["Hg", "2b", 0, 0, 0], ["Nb", "2d", "2/3", "1/3", 0.25], ["Br", "12i", 0.0663, 0.407, 0.6251]], "relaxed_in": "r²SCAN+rVV10", "before_relaxation": {"source": "a calculated one from the Alexandria database", "space_group": "P-31c", "cell": {"a": 7.952, "c": 13.959}, "sites": [["Tl", "2c", "1/3", "2/3", 0.25], ["Hg", "2b", 0, 0, 0], ["Nb", "2d", "2/3", "1/3", 0.25], ["Br", "12i", 0.0675, 0.4104, 0.643]]}}, "values": {"formation_energy_eV_per_atom": -0.809, "energy_above_hull_meV_per_atom": 113, "cohesive_energy_eV_per_atom": 2.89, "band_gap_eV": 0.36, "gap_is_direct": false, "least_direct_gap_eV": 0.4, "density_g_per_cm3": 5.16, "volume_Å3_per_atom": 34.97, "magnetic_order": "none", "formation_energy_with_spin_orbit_eV_per_atom": -0.78, "band_gap_with_spin_orbit_eV": 0.33, "least_direct_gap_with_spin_orbit_eV": 0.39, "dimensions_of_bonding": 3, "is_polar": false, "nearest_neighbours_Å": {"Nb–Br": 2.54, "Tl–Br": 3.25, "Hg–Br": 3.31}, "neighbours": {"Tl": "6 Br at 3.25 Å", "Hg": "6 Br at 3.31 Å [HgBr₆ octahedron, angles 78 to 102°]", "Nb": "6 Br at 2.54 Å [NbBr₆ octahedron]", "Br": "1 Nb at 2.54 Å, 1 Tl at 3.25 Å and 1 Hg at 3.31 Å"}, "lowest_mixture_of_other_formulas": [{"formula": "Tl2NbBr6", "space_group": "P2_1/c", "share_of_atoms": 0.5, "formation_energy_eV_per_atom": -1.038, "structure_is_from": "Alexandria"}, {"formula": "NbBr4", "space_group": "C2/m", "share_of_atoms": 0.278, "formation_energy_eV_per_atom": -1.057, "structure_is_from": "the Materials Project"}, {"formula": "HgBr", "space_group": "I4/mmm", "share_of_atoms": 0.222, "formation_energy_eV_per_atom": -0.492, "structure_is_from": "the Materials Project"}], "energy_above_that_mixture_meV_per_atom": 113}, "notes_on_the_results": {"notes": ["DFT reaches this structure both by itself and after a learned potential has taken the relaxation's first steps. No distortion of lower symmetry was looked for, except any that an order of spins or orbitals brings, so the crystal may be unstable against one.", "With a gap as narrow as this crystal's, r²SCAN+rVV10 can put the wrong valley lowest, as it does in Ge.", "Through its 6 Br, Tl shares edges with 3 Nb, and corners with 6 Hg. Through its 6 Br, Hg shares corners with 6 Tl and 6 Nb. Through its 6 Br, Nb shares edges with 3 Tl, and corners with 6 Hg.", "The formation energy is relative to hcp Tl, solid Hg, bcc Nb and solid Br₂.", "No moments survive from a start with parallel spins.", "The band gap is indirect, from Γ to a point near k = (0.64, −0.31, 0.27). The least direct gap lies at Γ. Here k is in the reciprocal axes of the conventional cell.", "Spin–orbit coupling changes the gap by at most a third, and on average narrows the direct gaps by under a third of the least one, so the bands are taken not to be inverted by it.", "In r²SCAN+rVV10, a gap as narrow as this crystal's is often half the real one, or less."], "on_the_method": {"known_error": "On compounds with a large volume per atom in our tests, it missed measured formation enthalpies by 0.06 eV per atom and volumes by 1.7% on average. Its competing phases and elements may have used any of our builds. Put on one zero, their energies agreed within 0.13 meV per atom in nine of ten, but about one magnetic run in fifty ended in another state."}}, "run_times": {"relaxation_and_ground_state": ["The learned potential PET-MAD, first guess at the structure, which DFT may not use (18 atoms): 15 s on 4 vCPUs (AMD EPYC).", "Our DFT code, r²SCAN+rVV10 single point, 5 runs (18 atoms): from 15 s (24 k-points, light settings) to 45 s (18 k-points, spin-polarised) on 4 vCPUs (Intel Xeon), summing to 2.6 min.", "Our DFT code, r²SCAN+rVV10 single point, 2 runs (18 atoms, 96 k-points): 10 to 12 s each on 16 vCPUs (Intel Xeon).", "Our DFT code, r²SCAN+rVV10 relaxation, 4 runs (18 atoms): from 10 s (18 k-points, 2 steps) to 31 s (48 k-points, 7 steps) on 16 vCPUs (Intel Xeon), summing to 66 s.", "Our DFT code, r²SCAN+rVV10 single point with band energies, 3 runs (18 atoms, 48 k-points): from 7 s (bands at 12 k-points) to 32 s (bands at 51 k-points) on 16 vCPUs (Intel Xeon), summing to 57 s.", "Our DFT code, r²SCAN+rVV10+SOC single point with band energies, 2 runs (18 atoms, 24 k-points): 17 s (with a search for the band edges over many further k-points) and 36 s (bands at 10 k-points) on 16 vCPUs.", "Together these used 64 vCPU-minutes."]}}